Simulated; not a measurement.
{"material": "GaN with Y on 33.3% of the cation sites, as a (0001) film at -2% biaxial strain", "wanted": "its permittivity, stiffness and piezoelectric constants", "series": ["GaN with 16 X on cation sites, in a cell of 48 formula units, as a film at -2% strain: the element X changes", "GaN with n Y on cation sites, in a cell of 48 formula units, as a film at -2% strain: the number n changes", "GaN with 16 Y on cation sites, in a cell of 48 formula units, as a film: the strain changes"], "method": "Plane-wave PAW DFT in our DFT code, at 0 K, in a neutral periodic cell of 48 formula units, Ga32Y16N48, with a smooth cutoff centred at 570 eV (510 in HSE06). Structures were searched with the learned potential PET-MAD, and relaxed on the forces of r²SCAN+rVV10. The cations are in one fixed quasi-random arrangement. The film is a bulk cell with no surfaces, whose plane is held at this strain from the same composition's stress-free wurtzite phase (positive is tensile). Its height is free. Values in r²SCAN, PBEsol and LDA are each relaxed again in that functional, on its own lattice. Gaps are between the last filled and the first empty level on four k-points that include Γ, after a search for lower electronic states, and HSE06's are on the r²SCAN+rVV10 structures. Optical permittivities and Born charges are by perturbation theory, on k-points that our DFT code refines. The ions' harmonic response, the stiffness and the Berry phases are by finite differences on a shifted 2×2×2 k-mesh.", "definitions": "Permittivities are relative and at fixed strain, stiffnesses are at fixed field, and piezoelectric constants are the proper ones. All are those of one domain, with no part from moving walls, hopping defects or a change of phase. Axis 3 is c, from a cation to the anion that it bonds along c, and the tensors are averaged about it. d33f = e33/C33 and e31f = e31 − e33·C13/C33 are a clamped film's, kt² = e33²/(e33² + ε₀·ε33·C33), and the sound speed is the longitudinal one at open circuit. Stiffnesses are the slopes of the stress in the strained state, and C13 is that of σ3. The effective polar frequency is that at which one vibration with all the Born charges' strength would give the ions' part of the permittivity. The shifts are means along axis 3, for a field or a strain along it, and linearity is tested only there. Coordinations are Hoppe's effective ones.", "known_errors": ["Mean errors of r²SCAN+rVV10 against measurements at room temperature, with marks that were set beforehand: undoped wurtzites' stiffness, 5% on 15 values (mark 10%); undoped wurtzites' piezoelectric constants, 17% on 6 values (mark 20%); undoped wurtzites' static permittivity, 8% on 5 values (mark 15%); d33 in wurtzite alloys other than AlScN, 57% on 4 values (mark 30%), which misses; their gain in d33, 37% on 6 changes with doping (mark 50%); wurtzites' optical permittivity, 12% on 11 values (mark 10%) and 37% on 5 changes with doping (mark 50%), which misses.", "For GaN alone, the sizes were off by these amounts: static permittivity +0 to +1% (2 values); stiffness −2 to +5% (5 values); optical permittivity +1% (1 value).", "Most alloys' measured values are films' or resonators', and laboratories differ by up to about half, so that error may not all be the method's. Strained films, GaN's piezoelectric constants and hosts other than AlN, GaN and ZnO weren't checked against measurements.", "Against denser k-meshes, in three alloys, the semilocal permittivities, stiffnesses and e33 moved by 0.2% at most, and the shears' e by under 2%.", "In 8 polar cells VASP, along our DFT code's patterns of shifts, differed on average by 12.6% in the ions' part of ε33, 1.2% in e33 and 0.3% in C33.", "In 12 nitride alloys, the standard deviation between two or three quasi-random arrangements was 0 to 8% in e33, 1 to 12% in d33f and 0 to 5% in ε33."], "phases": {"wurtzite": {"static_permittivity_33": {"r²SCAN+rVV10": 13.65, "r²SCAN": 13.74, "PBEsol": 14.35, "LDA": 13.93}, "static_permittivity_11": {"r²SCAN+rVV10": 11.47, "r²SCAN": 11.47, "PBEsol": 12.02, "LDA": 11.78}, "optical_permittivity_33": {"r²SCAN+rVV10": 6.06, "r²SCAN": 6.04, "PBEsol": 6.63, "LDA": 6.53}, "optical_permittivity_11": {"r²SCAN+rVV10": 5.98, "r²SCAN": 5.94, "PBEsol": 6.53, "LDA": 6.44}, "e33_C_per_m2": {"r²SCAN+rVV10": 1.32, "r²SCAN": 1.25, "PBEsol": 1.31, "LDA": 1.38}, "e31_C_per_m2": {"r²SCAN+rVV10": -0.8, "r²SCAN": -0.75, "PBEsol": -0.74, "LDA": -0.8}, "e15_C_per_m2": {"r²SCAN+rVV10": -0.59, "r²SCAN": -0.55, "PBEsol": -0.55, "LDA": -0.59}, "d33f_pm_per_V": {"r²SCAN+rVV10": 5.39, "r²SCAN": 5.15, "PBEsol": 5.65, "LDA": 5.58}, "e31f_C_per_m2": {"r²SCAN+rVV10": -1.48, "r²SCAN": -1.38, "PBEsol": -1.42, "LDA": -1.53}, "thickness_coupling_kt2_percent": {"r²SCAN+rVV10": 5.6, "r²SCAN": 5.0, "PBEsol": 5.5, "LDA": 5.9}, "C33_GPa": {"r²SCAN+rVV10": 246, "r²SCAN": 243, "PBEsol": 232, "LDA": 247}, "C11_GPa": {"r²SCAN+rVV10": 236, "r²SCAN": 238, "PBEsol": 228, "LDA": 237}, "C12_GPa": {"r²SCAN+rVV10": 132, "r²SCAN": 130, "PBEsol": 127, "LDA": 134}, "C13_GPa": {"r²SCAN+rVV10": 126, "r²SCAN": 122, "PBEsol": 120, "LDA": 131}, "C44_GPa": {"r²SCAN+rVV10": 48, "r²SCAN": 49, "PBEsol": 46, "LDA": 47}, "sound_speed_along_c_km_per_s": {"r²SCAN+rVV10": 6.72, "r²SCAN": 6.69, "PBEsol": 6.53, "LDA": 6.66}, "gap_eV": {"r²SCAN+rVV10": 2.3, "r²SCAN": 2.32, "PBEsol": 1.88, "LDA": 2.02, "HSE06": 3.13}, "lattice_constants_A": {"r²SCAN+rVV10": [3.33, 5.414], "r²SCAN": [3.337, 5.428], "PBEsol": [3.329, 5.411], "LDA": [3.3, 5.364]}, "what_explains_them_in_r²SCAN+rVV10": {"c_over_a": 1.626, "mean_u": 0.38, "least_and_most_buckling_of_a_column_A": [0.39, 0.81], "volume_per_cation_site_A3": 25.99, "density_g_per_cm3": 5.758, "by_element": {"Ga": {"coordination": 4.0, "bond_A": 1.96, "bader_charge_e": 1.62, "born_charge_11_33_e": [2.68, 2.78], "shift_against_N_pm_per_MV_per_cm": 0.28, "shift_against_N_pm_per_percent_of_strain": 0.52}, "Y": {"coordination": 4.0, "bond_A": 2.218, "bader_charge_e": 1.97, "born_charge_11_33_e": [3.25, 3.39], "shift_against_N_pm_per_MV_per_cm": 0.5, "shift_against_N_pm_per_percent_of_strain": 2.41}, "N": {"coordination": 3.6, "bond_A": 2.007, "bader_charge_e": -1.73, "born_charge_11_33_e": [-2.87, -2.98]}}, "mean_stress_in_the_plane_GPa": -4.7, "effective_polar_frequency_11_33_per_cm": [490, 434], "ions'_part_of_the_permittivity_33": {"linear": 7.58, "between fields of ±1 MV/cm": 7.58}, "with_the_ions_clamped": {"e33_C_per_m2": -0.91, "C33_GPa": 354}, "ions'_part_of_e33_C_per_m2": {"linear": 2.24, "between strains of ±0.5%": 2.24}}}}, "changes": {"from": "GaN with Y on 33.3% of the cation sites, as a (0001) film at 0% biaxial strain", "the wurtzite phase's static permittivity along c": {"r²SCAN+rVV10": -1.4, "r²SCAN": -1.43, "PBEsol": -1.51, "LDA": -1.43, "methods_agree_on_the_sign": "yes"}, "the wurtzite phase's e33, in C/m²": {"r²SCAN+rVV10": -0.56, "r²SCAN": -0.56, "PBEsol": -0.6, "LDA": -0.61, "methods_agree_on_the_sign": "yes"}, "the wurtzite phase's d33 with its plane clamped, in pm/V": {"r²SCAN+rVV10": -3.33, "r²SCAN": -3.31, "PBEsol": -3.83, "LDA": -3.7, "methods_agree_on_the_sign": "yes"}, "the wurtzite phase's thickness coupling kt², in %": {"r²SCAN+rVV10": -5.4, "r²SCAN": -5.2, "PBEsol": -5.9, "LDA": -6.0, "methods_agree_on_the_sign": "yes"}, "the wurtzite phase's C33, in GPa": {"r²SCAN+rVV10": 30, "r²SCAN": 29, "PBEsol": 30, "LDA": 33, "methods_agree_on_the_sign": "yes"}}, "r²SCAN+rVV10_structure_of_the_wurtzite_phase": {"cell_A": [[9.989, 0.0, 0.0], [0.0, 11.534, 0.0], [0.0, 0.0, 10.828]], "fractional_positions": {"Ga": "0.9991 0.0141 0.9927; 0.1689 0.2414 0.9980; 0.9984 0.1572 0.2452; 0.9939 0.0112 0.5023; 0.1493 0.2565 0.5016; 0.9929 0.1710 0.7485; 0.1637 0.4133 0.7506; 0.9916 0.6703 0.2651; 0.1574 0.9286 0.2632; 0.9891 0.4953 0.5151; 0.9923 0.6695 0.7432; 0.1573 0.9188 0.7480; 0.3343 0.1703 0.2630; 0.5093 0.4070 0.2579; 0.5164 0.2499 0.4941; 0.3324 0.4948 0.0113; 0.4977 0.7466 0.9939; 0.5191 0.9218 0.2596; 0.5157 0.7490 0.5053; 0.5075 0.9102 0.7400; 0.8299 0.2453 0.9898; 0.6761 0.1588 0.2621; 0.6812 0.9953 0.5010; 0.8339 0.2481 0.5054; 0.6748 0.1615 0.7391; 0.8308 0.4127 0.7453; 0.6521 0.5002 0.9951; 0.8445 0.9205 0.2580; 0.6823 0.5021 0.5066; 0.8312 0.7517 0.5098; 0.6718 0.6691 0.7407; 0.8413 0.9237 0.7423", "Y": "0.1552 0.4046 0.2432; 0.9905 0.4898 0.9774; 0.1326 0.7607 0.0209; 0.1589 0.7550 0.4877; 0.3332 0.9919 0.0162; 0.5061 0.2576 0.0144; 0.3469 0.0050 0.4789; 0.3265 0.1600 0.7399; 0.5123 0.4148 0.7459; 0.3462 0.6719 0.2318; 0.3374 0.4910 0.4902; 0.3319 0.6734 0.7666; 0.6704 0.0009 0.9976; 0.8257 0.4096 0.2538; 0.8144 0.7543 0.9852; 0.6756 0.6736 0.2561", "N": "0.0011 0.0002 0.1820; 0.1673 0.2209 0.1798; 0.9926 0.1701 0.4324; 0.1388 0.4152 0.4456; 0.0001 0.0100 0.6843; 0.1424 0.2578 0.6822; 0.9996 0.1759 0.9330; 0.1846 0.4024 0.9406; 0.9905 0.5213 0.1811; 0.1529 0.7620 0.2330; 0.9739 0.6524 0.4455; 0.1477 0.9397 0.4375; 0.9975 0.4991 0.7031; 0.1479 0.7575 0.6975; 0.9860 0.6657 0.9185; 0.1512 0.9314 0.9290; 0.3419 0.0008 0.2333; 0.5084 0.2399 0.2198; 0.3295 0.2000 0.4446; 0.5345 0.4103 0.4388; 0.3329 0.9743 0.6864; 0.5170 0.2348 0.6727; 0.3306 0.1664 0.9440; 0.4888 0.4312 0.9447; 0.3474 0.4789 0.1987; 0.5188 0.7790 0.1680; 0.3568 0.6761 0.4400; 0.5349 0.9040 0.4364; 0.3192 0.4947 0.6934; 0.5174 0.7516 0.6823; 0.3237 0.6641 0.9855; 0.5010 0.8980 0.9186; 0.6792 0.0017 0.2066; 0.8349 0.2302 0.1751; 0.6767 0.1600 0.4431; 0.8349 0.4105 0.4597; 0.6731 0.9976 0.6850; 0.8332 0.2490 0.6866; 0.6744 0.1724 0.9180; 0.7995 0.4040 0.9283; 0.6497 0.4963 0.1758; 0.8548 0.7655 0.1895; 0.6753 0.6644 0.4586; 0.8429 0.9153 0.4435; 0.6902 0.5115 0.6833; 0.8335 0.7578 0.6927; 0.6389 0.6533 0.9215; 0.8520 0.9317 0.9207"}}, "run_times": ["one phase's search with PET-MAD, and its r²SCAN+rVV10 relaxations in our DFT code (96 atoms): 201 s on 4 vCPUs (AMD EPYC).", "one phase's search with PET-MAD, and its r²SCAN+rVV10 relaxations in our DFT code (96 atoms): 144 s on 8 vCPUs (AMD EPYC).", "one phase's r²SCAN+rVV10 relaxations in our DFT code as a clamped film, with starts and steps from PET-MAD (96 atoms): 107 s on 8 vCPUs (AMD EPYC).", "r²SCAN+rVV10 relaxations and responses to fields and strains, for 1 phase, in our DFT code (96 atoms): 2,963 s on 16 vCPUs (AMD EPYC 9R45).", "the phases relaxed again in r²SCAN, in our DFT code, with steps from PET-MAD (96 atoms): 356 s on 8 vCPUs (Intel Xeon).", "r²SCAN relaxations and responses to fields and strains, for 1 phase, in our DFT code (96 atoms): 3,828 s on 16 vCPUs (Intel Xeon 6975P-C).", "the phases relaxed again in PBEsol, in our DFT code, with steps from PET-MAD (96 atoms): 1,159 s on 8 vCPUs (Intel Xeon).", "PBEsol relaxations and responses to fields and strains, for 1 phase, in our DFT code (96 atoms): 73 s on one H100.", "the phases relaxed again in LDA, in our DFT code, with steps from PET-MAD (96 atoms): 67 s on 8 vCPUs (AMD EPYC).", "LDA relaxations and responses to fields and strains, for 1 phase, in our DFT code (96 atoms): 2,728 s on 16 vCPUs (Intel Xeon 6975P-C).", "HSE06 single points in our DFT code, with a search for lower electronic states (96 atoms): 481 s on 16 vCPUs (AMD EPYC 9755)."]}